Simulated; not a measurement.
{"formula": "TaAl3", "space_group": "I4/mmm", "property": "plasma frequency and Fermi velocity", "method": {"name": "r²SCAN", "program": "The DFT code and BoltzTraP2 26.3.1", "known_error": "In our tests on 28 metals, its plasma frequencies missed the measured ones by 13% in the median and were mostly too high, most of all in the magnets Fe and FeSn, at 1.7 and 2.6 times the measured."}, "notes": ["BoltzTraP2 interpolated the bands from 387 irreducible k-points. The sums over the Fermi surface are at 300 K, without spin–orbit coupling. The plasma frequency is Drude's, unscreened. All electrons are taken to have one mean free path λ, which isn't calculated. Correlations that make electrons heavier are left out.", "The remaining notes are on the crystal's structure and ground state.", "A crystal with this formula and space group has been made, but this one began from another, predicted structure, and needn't have the same arrangement of atoms."], "values": {"plasma_frequency_eV": 4.24, "rms_fermi_velocity_1e5_m_per_s": 5.42, "resistivity_times_mean_free_path_1e-16_ohm_m2": 16.0, "lowest_plasma_frequency_eV": 3.23, "highest_plasma_frequency_eV": 4.67, "resistivity_times_mean_free_path_along_best_axis_1e-16_ohm_m2": 13.4, "resistivity_times_mean_free_path_along_worst_axis_1e-16_ohm_m2": 25.6}, "structure": {"cell": {"a": 3.877, "c": 16.673}, "sites": [["Ta", "4e", 0, 0, 0.1236], ["Al", "4c", 0, 0.5, 0], ["Al", "4d", 0, 0.5, 0.25], ["Al", "4e", 0, 0, 0.3776]], "relaxed_in": "r²SCAN", "starting_structure": "a calculated one from the Alexandria database"}, "ground_state": {"method": "r²SCAN", "program": "dft", "energy_above_hull_meV_per_atom": 89, "magnetic_order": "none"}, "notes_on_the_results": {"notes": ["The plasma frequency is 4.67 eV in the ab plane and 3.23 along c, with a root mean square of 4.24. On their own k-mesh, these sums have 0.37 states per eV and atom at the Fermi level.", "The resistivity times λ is 13.4 × 10⁻¹⁶ Ω m² in the ab plane and 25.6 along c, with a harmonic mean of 16.0.", "The remaining notes are on the crystal's structure and ground state.", "The crystal lies 89 meV per atom above another structure of this formula, a measured one (COD 4312726) in space group I4/mmm too but with its atoms arranged differently."]}, "run_times": {"this_property": ["r²SCAN single point with band energies, 2 runs (8 atoms, 400 k-points): 11 s (bands at 65 k-points) and 16 s (bands at 157 k-points) on 4 vCPUs (Intel Xeon).", "r²SCAN single point with band energies, 3 runs (8 atoms, 400 k-points): from 10 s to 11 s (both of those: bands at 320 k-points) on 16 vCPUs (Intel Xeon), summing to 31 s.", "BoltzTraP2, band interpolation and Boltzmann transport, 3 runs (8 atoms, 7 bands): from 4 s (65 irreducible k-points) to 10 s (157 irreducible k-points) on 4 vCPUs (AMD EPYC), summing to 21 s.", "Together these used 11 vCPU-minutes."]}}